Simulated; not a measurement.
{"material": "amorphous SiO₂/largely crystalline HfO₂ with an oxide layer of 50% Ca and 50% Pr", "family": "dipole layers between amorphous silica and largely crystalline hafnia", "design": {"dopant": "Pr", "codopant": "Ca", "share": 50}, "added_cations_1e14_per_cm2": {"Ca": 3.63, "Pr": 3.63}, "method": "Learned potentials made this structure. NEP89 quenched the two films, and PET-MAD relaxed them, and then, with every mass set to 25 u, melted the middle of the stack at 5000 K, held it at 3200 K for 4.5 ps, cooled it to 1400 K in 9 ps and then to 100 K, and relaxed it. r²SCAN in our DFT code at 500 eV (PAW, Γ point, dipole correction) then relaxed it for up to 12 steps, towards 0.12 eV/Å. Atoms tagged 0 stayed where the potentials put them, and those tagged 2 moved as one body. The undoped stacks' and crystalline oxides' values were calculated beforehand in our DFT code, with the same PAW files. A threshold shift is the vacuum step of a blank, which is the same stack with a layer of HfO₂, less this stack's. The learned potential is poor for open 4f shells, so it melted La in place of Pr, and only the DFT relaxation tells the two apart. There Pr is trivalent, with its 4f electrons held in the core, so their levels are left out of the gap.", "check_against_measurements": "This method missed its check: for six elements, differences between mean shifts were 0.32 V off, where 0.25 was allowed and predicting no change gives 0.44. That supports a large change's direction, and not its size. The other quantities are unchecked. No measured shift was compared for Ca. No measured shift was compared for Pr.", "limits": "There is no silicon channel, gate metal or fixed charge, and the layer was put at the interface by hand. The potentials have no explicit long-range electrostatics. PET-MAD's energies favour large dipoles more than r²SCAN's do, so it probably exaggerates differences between layers. The slab's free faces can set its gap. The melt's height is fixed by an assumed volume for each oxide, which the added thickness mostly repeats.", "note": "This is one small glass. Its step scatters from glass to glass by 0.6 to 1.2 V, depending on the layer, so only the mean of many is a prediction. A state's shares are as our DFT code divides it among the atoms, and another division would give other shares.", "caution": "Some of these results are doubtful; see the notes after them.", "zero_of_the_shifts": "The blank only adds HfO₂ to HfO₂, which should shift nothing, yet its vacuum step lies 0.26 ± 0.05 V from that of the stack with no layer, for an unknown cause. So the zero of these shifts is unsure by about that much, and those from the blank were mostly more negative than the measured ones.", "threshold_shift_of_all_cells_V": {"mean": -0.807, "standard_error": 0.086, "cells": 125, "mean_from_the_stack_with_no_layer": -0.549}, "r2SCAN": {"vacuum_step_hafnia_less_silica_eV": -2.406, "slab_gap_eV": 3.318, "highest_filled_state_shares": {"O": 0.95, "Si": 0.03, "Hf": 0.0, "Ca": 0.0, "Pr": 0.02}, "lowest_empty_state_shares": {"O": 0.39, "Si": 0.0, "Hf": 0.61, "Ca": 0.0, "Pr": 0.0}, "threshold_shift_V": 0.913, "largest_force_left_eV_per_angstrom": 0.106, "dopants": {"Ca": {"effective_coordination_number": 5.3, "oxygen_bond_angstrom": 2.396, "share_of_its_oxygens_on_Si": 0.24, "share_of_its_oxygens_on_Hf": 0.71}, "Pr": {"effective_coordination_number": 4.66, "oxygen_bond_angstrom": 2.357, "share_of_its_oxygens_on_Si": 0.47, "share_of_its_oxygens_on_Hf": 0.47}}, "Si_O_Si_bridges": 44, "oxygens_on_one_Si": 8, "O_O_bonds": 0}, "HSE06_on_that_structure": {"vacuum_step_hafnia_less_silica_eV": -2.598, "slab_gap_eV": 4.306}, "structure_from_the_learned_potentials": {"cell_angstrom": [10.5, 10.5, 29.0], "elements": "O Si Si O O Si Si O O Si O O Si O O O O O Si O O O O O O O O O Si O O Si O O O Si Si O O O Si O O O Si O O Si O O Si Si Si O Si O O O O Si O O Si Si Si O Si Si O O O O Hf Hf O Hf Hf O O O Hf Hf O O O O O O O O O O Hf O O O Hf Hf Hf O O O O O O Hf O Hf O O O O O O O O O Hf Hf Hf O O O Hf O O O Hf O O Hf Hf Hf O O Hf O O Hf O O Hf O Hf O O Ca Ca Ca O Pr O Pr O Pr O O O Ca Pr O O", "tags": "100010111110100100110000101010101110111100001000010111000110101000100110121112112212122212122221121221112221121211222221211111121211212222111122111111111111111111", "positions_angstrom": [[10.199, 0.152, 9.788], [2.773, 7.508, 6.038], [5.548, 6.995, 6.843], [3.584, 1.217, 7.784], [2.622, 1.138, 10.321], [3.217, 6.475, 8.549], [10.074, 5.162, 10.616], [3.169, 3.702, 15.304], [4.841, 10.388, 9.884], [5.227, 10.03, 11.458], [7.605, 2.591, 9.212], [2.497, 7.604, 7.638], [2.496, 0.646, 11.89], [8.548, 8.969, 5.881], [0.393, 4.509, 6.617], [8.655, 8.943, 11.22], [6.854, 7.806, 7.355], [10.115, 5.268, 8.98], [3.976, 1.182, 9.389], [1.413, 8.92, 14.65], [9.142, 8.653, 8.451], [6.147, 5.694, 6.081], [2.276, 0.732, 5.651], [8.913, 0.657, 7.418], [1.087, 5.432, 11.185], [10.33, 0.14, 5.273], [8.097, 0.294, 14.372], [8.212, 4.478, 7.324], [7.703, 0.959, 12.977], [4.796, 1.503, 5.501], [9.476, 3.922, 11.483], [2.027, 4.667, 6.571], [3.076, 6.779, 10.106], [8.978, 0.945, 11.932], [4.891, 2.444, 9.832], [0.05, 9.358, 8.871], [6.138, 3.39, 9.394], [1.521, 9.838, 12.078], [5.502, 8.474, 11.563], [2.372, 7.329, 12.658], [6.69, 4.342, 6.782], [7.545, 0.778, 5.157], [4.416, 7.71, 5.886], [2.776, 3.269, 6.161], [8.859, 10.454, 10.697], [5.593, 3.934, 7.924], [2.401, 5.958, 5.603], [9.656, 5.201, 7.433], [9.346, 6.672, 6.822], [3.952, 0.063, 12.344], [8.824, 0.057, 5.886], [2.512, 6.153, 11.482], [9.855, 7.886, 11.204], [0.482, 8.238, 10.032], [1.202, 10.078, 5.978], [2.55, 5.073, 8.059], [4.798, 6.534, 8.203], [9.15, 6.459, 10.968], [6.373, 4.602, 10.372], [6.364, 1.635, 5.914], [7.532, 2.602, 13.142], [6.475, 1.238, 7.496], [8.64, 3.824, 12.921], [3.366, 1.736, 6.268], [7.773, 1.135, 8.48], [0.888, 9.844, 7.569], [1.366, 8.592, 13.1], [8.456, 7.984, 7.146], [6.737, 3.186, 5.669], [3.667, 5.264, 12.143], [7.624, 0.094, 9.669], [1.851, 8.677, 5.385], [4.775, 3.276, 19.812], [4.567, 2.234, 23.417], [2.993, 1.226, 16.161], [8.06, 3.239, 19.626], [1.07, 8.832, 19.741], [2.816, 1.086, 23.841], [9.818, 2.237, 19.904], [9.864, 10.016, 20.199], [2.814, 10.152, 22.314], [6.319, 10.15, 22.312], [2.519, 7.461, 19.54], [4.567, 3.487, 21.835], [4.832, 6.795, 19.051], [6.319, 8.777, 23.782], [9.817, 8.776, 23.793], [8.078, 8.739, 21.83], [1.034, 9.821, 17.986], [2.814, 6.338, 23.842], [8.497, 9.77, 18.004], [4.567, 0.762, 22.026], [9.814, 4.896, 22.318], [8.066, 6.015, 22.022], [6.318, 1.085, 23.84], [6.31, 9.482, 20.019], [8.231, 8.67, 19.642], [4.566, 7.485, 23.414], [4.593, 2.879, 16.481], [1.058, 8.739, 21.83], [8.069, 3.489, 21.833], [1.024, 5.059, 18.24], [6.311, 4.638, 20.077], [5.923, 1.533, 16.182], [1.066, 0.766, 22.025], [2.813, 4.898, 22.32], [4.565, 6.012, 22.027], [0.917, 3.559, 19.719], [6.385, 2.097, 19.933], [6.318, 3.527, 23.788], [4.459, 4.422, 18.096], [8.069, 0.766, 22.022], [3.26, 6.737, 16.627], [10.2, 1.099, 16.344], [1.065, 3.488, 21.838], [2.812, 8.778, 23.782], [6.316, 6.337, 23.841], [8.069, 2.232, 23.416], [6.316, 4.899, 22.317], [6.263, 5.686, 18.058], [4.568, 8.737, 21.83], [7.734, 6.871, 19.038], [2.847, 10.007, 20.143], [4.433, 8.623, 19.679], [10.094, 7.548, 19.463], [8.198, 1.946, 18.024], [9.74, 4.732, 20.152], [8.068, 7.485, 23.413], [6.401, 7.149, 16.768], [9.812, 3.525, 23.792], [9.89, 0.865, 18.318], [2.761, 0.541, 17.924], [1.063, 7.486, 23.414], [2.834, 4.38, 20.148], [9.813, 6.333, 23.842], [9.817, 10.147, 22.316], [9.816, 1.082, 23.843], [1.064, 6.013, 22.026], [2.962, 5.899, 18.35], [6.082, 4.382, 16.197], [1.399, 1.957, 18.578], [9.571, 6.017, 18.26], [2.816, 3.527, 23.793], [1.066, 2.232, 23.42], [10.424, 7.907, 12.72], [1.951, 1.79, 12.861], [9.997, 9.234, 15.853], [4.8, 8.362, 15.953], [6.362, 0.574, 18.176], [4.325, 9.592, 17.912], [3.507, 5.762, 14.466], [7.744, 5.179, 13.024], [1.237, 2.286, 14.843], [9.469, 6.89, 16.52], [7.583, 5.944, 15.157], [9.564, 3.657, 14.268], [6.456, 0.37, 12.143], [5.504, 6.748, 14.189], [8.06, 2.161, 15.682], [5.995, 6.316, 11.724], [4.224, 1.908, 18.416], [8.117, 4.59, 17.984]]}, "structure_after_r2SCAN": {"cell_angstrom": [10.5, 10.5, 29.0], "elements": "O Si Si O O Si Si O O Si O O Si O O O O O Si O O O O O O O O O Si O O Si O O O Si Si O O O Si O O O Si O O Si O O Si Si Si O Si O O O O Si O O Si Si Si O Si Si O O O O Hf Hf O Hf Hf O O O Hf Hf O O O O O O O O O O Hf O O O Hf Hf Hf O O O O O O Hf O Hf O O O O O O O O O Hf Hf Hf O O O Hf O O O Hf O O Hf Hf Hf O O Hf O O Hf O O Hf O Hf O O Ca Ca Ca O Pr O Pr O Pr O O O Ca Pr O O", "tags": "100010111110100100110000101010101110111100001000010111000110101000100110121112112212122212122221121221112221121211222221211111121211212222111122111111111111111111", "positions_angstrom": [[10.218, 0.17, 9.774], [2.773, 7.508, 6.038], [5.548, 6.995, 6.843], [3.584, 1.217, 7.784], [2.669, 1.166, 10.34], [3.217, 6.475, 8.549], [10.07, 5.221, 10.596], [3.304, 4.496, 15.3], [4.921, 10.484, 9.889], [5.312, 10.063, 11.44], [7.602, 2.595, 9.207], [2.497, 7.604, 7.638], [2.568, 0.715, 11.917], [8.548, 8.969, 5.881], [0.393, 4.509, 6.617], [8.693, 9.021, 11.263], [6.854, 7.806, 7.355], [10.115, 5.268, 8.98], [4.004, 1.234, 9.386], [1.589, 8.87, 14.602], [9.142, 8.653, 8.451], [6.147, 5.694, 6.081], [2.276, 0.732, 5.651], [8.913, 0.657, 7.418], [1.077, 5.463, 11.216], [10.33, 0.14, 5.273], [8.221, 0.469, 14.42], [8.212, 4.478, 7.324], [7.762, 1.083, 13.001], [4.796, 1.503, 5.501], [9.402, 4.006, 11.424], [2.027, 4.667, 6.571], [3.139, 6.714, 10.119], [8.994, 1.022, 11.924], [4.883, 2.517, 9.846], [0.05, 9.358, 8.871], [6.156, 3.424, 9.394], [1.431, 10.039, 12.121], [5.686, 8.529, 11.427], [2.359, 7.535, 12.459], [6.69, 4.342, 6.782], [7.545, 0.778, 5.157], [4.416, 7.71, 5.886], [2.776, 3.269, 6.161], [8.893, 10.514, 10.7], [5.593, 3.934, 7.924], [2.401, 5.958, 5.603], [9.656, 5.201, 7.433], [9.346, 6.672, 6.822], [3.97, -0.036, 12.322], [8.824, 0.057, 5.886], [2.492, 6.194, 11.495], [9.866, 7.948, 11.212], [0.508, 8.27, 10.049], [1.202, 10.078, 5.978], [2.55, 5.073, 8.059], [4.798, 6.534, 8.203], [9.174, 6.528, 10.964], [6.414, 4.65, 10.348], [6.364, 1.635, 5.914], [7.633, 2.732, 13.161], [6.475, 1.238, 7.496], [8.629, 4.033, 12.883], [3.366, 1.736, 6.268], [7.773, 1.135, 8.48], [0.888, 9.844, 7.569], [1.356, 8.722, 13.039], [8.456, 7.984, 7.146], [6.737, 3.186, 5.669], [3.617, 5.418, 12.327], [7.64, 0.123, 9.697], [1.851, 8.677, 5.385], [5.055, 4.081, 19.701], [4.846, 3.022, 23.301], [3.236, 1.944, 16.037], [8.346, 4.012, 19.503], [1.355, 9.614, 19.625], [3.095, 1.874, 23.725], [10.103, 3.02, 19.779], [10.144, 10.805, 20.077], [3.093, 10.939, 22.197], [6.599, 10.938, 22.196], [2.815, 8.257, 19.485], [4.846, 4.275, 21.719], [5.127, 7.579, 18.987], [6.598, 9.565, 23.666], [10.096, 9.564, 23.677], [8.357, 9.527, 21.714], [1.341, 10.604, 17.891], [3.094, 7.126, 23.726], [8.774, 10.529, 17.866], [4.846, 1.55, 21.91], [10.094, 5.684, 22.202], [8.346, 6.803, 21.906], [6.597, 1.873, 23.724], [6.598, 10.278, 19.912], [8.518, 9.456, 19.51], [4.846, 8.272, 23.298], [4.853, 3.702, 16.371], [1.338, 9.526, 21.714], [8.348, 4.277, 21.717], [1.299, 5.854, 18.128], [6.586, 5.427, 19.98], [6.141, 2.307, 16.078], [1.345, 1.554, 21.908], [3.093, 5.686, 22.204], [4.845, 6.8, 21.911], [1.188, 4.348, 19.588], [6.658, 2.891, 19.798], [6.598, 4.314, 23.672], [4.727, 5.224, 17.999], [8.348, 1.553, 21.905], [3.534, 7.575, 16.627], [10.483, 1.748, 16.178], [1.345, 4.275, 21.722], [3.092, 9.566, 23.665], [6.596, 7.125, 23.724], [8.348, 3.02, 23.299], [6.596, 5.687, 22.201], [6.547, 6.487, 17.942], [4.847, 9.525, 21.714], [8.018, 7.668, 18.905], [3.127, 10.809, 20.039], [4.715, 9.412, 19.565], [10.386, 8.353, 19.246], [8.494, 2.696, 17.895], [10.023, 5.519, 20.047], [8.348, 8.272, 23.297], [6.64, 7.92, 16.622], [10.092, 4.312, 23.675], [10.19, 1.63, 18.183], [3.05, 1.326, 17.816], [1.342, 8.273, 23.298], [3.106, 5.168, 20.049], [10.093, 7.121, 23.726], [10.096, 10.934, 22.199], [10.096, 1.869, 23.726], [1.344, 6.801, 21.91], [3.245, 6.692, 18.306], [6.369, 5.153, 16.154], [1.661, 2.754, 18.428], [9.826, 6.781, 18.103], [3.096, 4.315, 23.677], [1.345, 3.02, 23.304], [10.422, 7.986, 12.742], [2.17, 1.907, 12.901], [10.088, 9.823, 15.704], [5.073, 9.153, 15.804], [6.609, 1.366, 18.076], [4.618, 10.376, 17.804], [3.399, 6.634, 14.502], [7.658, 5.333, 13.018], [1.513, 2.951, 14.71], [9.6, 7.542, 16.332], [7.66, 6.654, 14.932], [9.689, 3.976, 14.128], [6.465, 0.442, 12.267], [5.511, 7.283, 14.11], [8.332, 2.599, 15.546], [5.831, 6.316, 11.72], [4.486, 2.719, 18.297], [8.386, 5.354, 17.914]]}, "notes_on_the_results": {"known_limit": "Where our DFT code holds a lanthanide's 4f shell in the core, it uses pslibrary's PAW files with an added f projector. That projector was set by agreement with VASP, so a repeat in VASP isn't wholly independent. "}, "run_times": ["melt and quench of 2 cells with the learned potential PET-MAD, 64 runs (162 atoms): 2,072 to 5,404 s each on 4 vCPUs (AMD EPYC, Intel Xeon).", "r²SCAN relaxation in our DFT code, 126 runs (162 atoms): 146 to 1,388 s each on 16 vCPUs (AMD EPYC, Intel Xeon).", "HSE06 single point in our DFT code, 4 runs (162 atoms): 453 to 1,267 s each on 16 vCPUs (AMD EPYC, Intel Xeon)."]}